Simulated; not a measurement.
{"formula": "WMoS4", "space_group": "Amm2", "property": "point defect", "of": {"defect": "S on Mo's site"}, "method": {"name": "r²SCAN+rVV10 supercell at one k-point, searched from several starting structures in PBEsol, corrected for its size, and set against HSE06's band edges", "program": "VASP 6.6.1, with our DFT code for the band edges and the permittivity, and pydefect 0.10.1 for the correction", "known_error": "This sort of defect wasn't checked systematically, but donors' levels deeper than 0.1 eV were 0.4 eV from measured ones on average, and anion vacancies' 0.6 eV; formation energies were 0.5 eV off for Schottky and Frenkel pairs, nearly all in halides, and a like calculation of neutral oxygen vacancies was 0.8 eV off."}, "notes": ["Charges from +2 to −2 were calculated, in a supercell of 54 atoms whose images lie 9.5 Å apart. There, at one mean-value k-point, away from Γ, VASP relaxed 16 defect structures with PBEsol, and then, with r²SCAN+rVV10, the best at each charge that the defect held. A relaxation stops, often at its first step in the second functional, once it is predicted to gain under 4 meV more in the first or 8 meV in the second, and that gain is counted. One that runs out of steps may have up to 50 meV left. The size correction (after Kumagai and Oba) uses a static permittivity of 5.3 to 14.0 by axis.", "Only the nearest neighbours are listed, so longer bonds may be left out.", "The remaining notes are on the crystal's structure and ground state.", "The gap in r²SCAN+rVV10 is typically 20 to 30% too narrow, by our tests."], "caution": "Some of these results are doubtful; see the notes after them.", "structure": {"cell": {"a": 3.179, "b": 12.642, "c": 5.488}, "sites": [["W", "2a", 0, 0, 0], ["Mo", "2b", 0.5, 0, 0.4978], ["S", "4d", 0, 0.1233, 0.3319], ["S", "4e", 0.5, 0.1231, 0.8329]], "relaxed_in": "r²SCAN+rVV10", "starting_structure": "a calculated one from the Open Quantum Materials Database"}, "values": {"host_band_gap_eV": 1.53, "stable_charges": [0, -1, -2], "transition_levels": [{"charges": "0/-1", "above_valence_band_eV": 0.81, "below_conduction_band_eV": 0.72}, {"charges": "-1/-2", "above_valence_band_eV": 1.37, "below_conduction_band_eV": 0.16}], "formation_energy_with_fermi_level_at_valence_band_top_eV": {"+1": 3.51, "0": 3.45, "-1": 4.26, "-2": 5.63}, "formation_energy_with_fermi_level_in_mid_gap_eV": 3.45, "growth_for_these_energies": {"favours_the_defect": "most", "chemical_potentials_from_elements_at_0_K_eV": {"S": 0.0, "Mo": -2.97}, "in_equilibrium_with": ["elemental S", "solid WS₂ from the Materials Project"]}, "opposite_growth": {"chemical_potentials_from_elements_at_0_K_eV": {"S": -1.38, "Mo": -0.23}, "in_equilibrium_with": ["elemental W", "solid MoS₂ from the Materials Project"], "adds_to_formation_energy_eV": 4.12}, "unpaired_electrons": {"0": 0, "-1": 1, "-2": 0}, "capture_of_a_carrier": {"charge_before": -1, "captures": "hole", "zero_phonon_line_eV": 0.81, "relaxation_energy_eV": 0.11, "mean_phonon_energy_meV": 18, "huang_rhys_factor": null, "classical_barrier_to_nonradiative_capture_eV": 1.11, "emission_peak_if_radiative_eV": 0.7, "emission_width_at_300_K_eV": 0.18}}, "ground_state": {"method": "r²SCAN+rVV10", "program": "our DFT code", "energy_above_hull_meV_per_atom": 3, "magnetic_order": "none"}, "notes_on_the_results": {"notes": ["Aligned by the mean electrostatic potential, HSE06's valence-band top lies 0.26 eV below r²SCAN+rVV10's, and its conduction-band bottom 0.14 eV above r²SCAN+rVV10's, whose gap is 1.13 eV with the supercell's settings. These values leave out spin–orbit coupling, which narrows the ground state's gap by 0.04 eV. Unless it is said below, a deep level stays put while those edges move, so its depth changes by that edge's shift.", "No positive state was found to be stable in the gap (though the crossing (+1/0) lies only 0.06 eV inside the valence band).", "At a charge of 0, it has 4 S at 2.28 to 2.32 Å, 1 Mo at 2.58 Å and 1 W at 2.61 Å, where Mo had 6 S at 2.41 Å (of which 2 S are now 3.08 to 3.10 Å away), and lies 0.8 Å off the site. At a charge of −1, with one unpaired electron and 66% of the atoms' spin on two Mo, it has 4 S at 2.28 to 2.32 Å and 2 W at 2.60 Å, where Mo had 6 S at 2.41 Å (of which 2 S are now 3.08 Å away), and lies 0.8 Å off the site. At a charge of −2, it has 4 S at 2.26 to 2.34 Å and 2 W at 2.60 Å, where Mo had 6 S at 2.41 Å (of which 2 S are now 3.06 to 3.12 Å away), and lies 0.8 Å off the site.", "At a charge of +2 it or the atoms near it can rearrange, but the best such structure that was found misses being stable by 0.56 eV where it comes nearest: it has 4 S at 2.26 to 2.34 Å, 1 Mo at 2.59 Å and 1 W at 2.63 Å, where Mo had 6 S at 2.41 Å (of which 2 S are now 3.00 to 3.22 Å away), and lies 0.7 Å off the site.", "These energies put the crystal 3 meV per atom above its competing phases of other formulas, which is within the functional's error, so it is taken as level with them, which narrows the chemical potentials' range or fixes them.", "At a charge of −1 the defect can capture a hole from the valence-band top, which frees 0.81 eV. The atoms then move, by 7.7 amu^½ Å in mass-weighted distance, and give 0.11 eV to phonons, so the emission peaks at 0.70 eV. By the forces that set off that motion, the phonons' mean energy is 18 meV, and so the Huang–Rhys factor is 6.0. That makes the band 0.11 eV wide at half its height in the cold, and 0.18 eV at 300 K. The two states' parabolas cross 1.1 eV up, which is the classical barrier to capture without light. Any error in HSE06's gap passes into these energies. Stiff modes rule the phonons' mean energy, and far softer ones the atoms' motion, so that Huang–Rhys factor can't be trusted. In our tests in GaN, this method's emission peaks were 0.15 to 0.9 eV too low.", "That near the conduction-band bottom, and at so high a charge, (−1/−2) may not lie in the gap at all, given the error of the correction for the cell's size.", "These numbers aren't settled, and are only for information. With the Fermi level at the valence-band top, the formation energy came out at 4.01 eV at a charge of +2.", "The remaining notes are on the crystal's structure and ground state.", "The crystal's relaxation moved far from the starting structure."]}, "run_times": {"this_property": ["Our DFT code, r²SCAN single point, 2 runs (6 atoms): 4 s (105 k-points) and 7 s (324 k-points) on 4 vCPUs (AMD EPYC).", "Our DFT code, r²SCAN single point with band energies, 4 runs (6 atoms): from 5 s (105 k-points, bands at 39 k-points) to 9 s (243 k-points, bands at 4 k-points) on 4 vCPUs (AMD EPYC), summing to 31 s.", "Our DFT code, HSE06 single point with band energies (6 atoms, 150 k-points, bands at 4 k-points): 50 s on 16 vCPUs (AMD EPYC).", "Our DFT code, r²SCAN DFPT Γ-point phonons, permittivity and Born charges with their ground state (6 atoms, 168 k-points, further k-points of its own for the field's response): 18 s on 16 vCPUs (AMD EPYC).", "pydefect, finite-size charge corrections, 17 runs: 2 to 4 s each on 4 vCPUs (AMD EPYC), summing to 47 s.", "Its runs, timed or not, include those on the perfect crystal, and any on an element, but not those behind its hull of competing phases."]}}